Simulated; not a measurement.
{"formula": "Sc2CuAs", "space_group": "P2_1/m", "property": "optical response and colour of a metal", "method": {"name": "r²SCAN", "program": "dft", "known_error": "In our tests on 21 metals, its reflectance near 633 nm missed the measured one by 4 percentage points in the median, but by 19 to 28 in copper, TiN and AuAl₂, and in an earlier test by 38 in VN."}, "notes": ["The spectrum is that of independent particles, without local fields or spin–orbit coupling. The free electrons' damping isn't calculated, but taken as 0.1 eV. The transitions between bands are smeared by 0.1 eV, and their lifetimes, which would smooth peaks and dips, are left out.", "A reflectance is a flat surface's at normal incidence, and the colour is that of its mirror reflection in daylight. They and ε are means over polarisations. The film is free-standing and has that mean ε, and the sunlight is AM1.5G. The sphere is far smaller than the wavelength, and a value for a range is a mean over photon energy. The dip is the lowest clear local minimum from 390 to 750 nm, and its place is only rough.", "r²SCAN puts the filled d bands of Cu too high, so any transitions from them begin too low, in a true metal by some tenths of an eV.", "The lowest plasmon is taken as the first energy at which ε₁ rises through zero with an ε₂ under 2, or under 5 if that zero is sharp. The strongest peak of energy loss can lie far higher. Over 8 eV ε₁ often grazes zero, so the plasmon can be many eV wide, and another zero could have counted. Its energy hasn't been tested against measurement."], "values": {"unscreened_plasma_energy_of_free_electrons_eV": 2.95, "least_unscreened_plasma_energy_over_polarisations_eV": 2.38, "polarisation_of_plasmon_and_onset": "in the direction in which the crystal conducts best", "lowest_plasmon_eV": 15.55, "interband_onset_eV": null, "reflectance_percent": {"450 nm": 43, "550 nm": 35, "633 nm": 38, "650 nm": 40}, "permittivity_at_633_nm": {"ε1": 2.6, "ε2": 11}, "dip_in_reflectance": {"wavelength_nm": 570, "reflectance_percent": 35}, "interband_ε2": {"0.5 eV": 45, "0.75 eV": 21, "1 eV": 14, "1.25 eV": 12, "1.5 eV": 14, "2 eV": 10, "3 eV": 12, "5 eV": 8.5}, "colour_CIELAB": {"L*": 67, "a*": 4, "b*": -7, "C*": 8}, "sunlight_absorbed_by_an_opaque_piece_percent": 54, "daylight_through_a_10_nm_film_percent": 41, "width_of_hyperbolic_range_eV": 0.0, "absorption_of_a_small_sphere_in_water_um2_per_um3": {"400 to 700 nm": 15, "700 to 1350 nm": 8.7}, "mean_interband_ε2_from_800_to_2500_nm": 18}, "structure": {"cell": {"a": 5.341, "b": 3.776, "c": 7.656, "beta": 108.59}, "sites": [["Sc", "2e", 0.202, 0.25, 0.4258], ["Sc", "2e", 0.7178, 0.25, 0.9332], ["Cu", "2e", 0.1314, 0.25, 0.7908], ["As", "2e", 0.6277, 0.25, 0.292]], "relaxed_in": "r²SCAN", "starting_structure": "a calculated one from the Alexandria database"}, "ground_state": {"method": "r²SCAN", "program": "dft", "energy_above_hull_meV_per_atom": 90, "magnetic_order": "none"}, "notes_on_the_results": {"notes": ["The free electrons' plasma energy is 2.95 eV (3.2 at 54° from c, 3.2 along b and 2.4 at 35° from a). The plasmon is given for light polarised in the direction in which the crystal conducts best. That polarisation's ε₁ first rises through zero at 1.34 eV, but with an ε₂ of 12 that is too damped to count as a plasmon. The lowest zero that is sharp, or has little loss, is the plasmon at 15.55 eV.", "Up to 8 eV, the mean ε₂ of the transitions between bands has a local peak of 14 at 2.7 eV. For light polarised in the direction in which the crystal conducts best, the ε₂ of the transitions between bands is already over 1 at 0.3 eV, the lowest energy that is looked at, so no onset is given. A clear window, in which it stays under 1 just above the plasmon, is looked for only where the plasmon lies under 5 eV.", "At 633 nm, by axis, ε is 1.8 + 9.0i at 20° from c, 1.8 + 15i along b and 4.1 + 7.3i at 38° from a. Depending on the polarisation, the reflectance runs from 30 to 47%, a contrast of 17 points.", "Between 0.5 and 5 eV, a small sphere of it in water absorbs with its most prominent peak at 1.96 eV, where its cross-section for each volume is 14 μm² per μm³ and ε is 2.0 + 9.2i for the polarisation that absorbs most. By 5 eV that cross-section has risen further, to 49. The sphere's plasmon needs ε₁ near −3.5 and a small ε₂.", "From 5.02 eV to 5.69 eV, ε₁ is negative for one polarisation and positive for another, and that is the widest of several such stretches. But to count as hyperbolic it has to be larger in size than ε₂ in both, and no such range is 0.05 eV wide. Within that stretch it comes nearest at 5.31 eV, where ε is −2.1 + 10i along b and 1.9 + 8.9i at 51° from a."]}, "run_times": {"this_property": ["r²SCAN single point with independent-particle optics (8 atoms, 420 k-points, 210-point k-mesh for the optics, 122 bands, k·p interpolation between the k-points): 96 s on 4 vCPUs (AMD EPYC)."]}}